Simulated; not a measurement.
{"formula": "CH6MnN10", "space_group": "P2_1/c", "property": "effective masses", "method": {"name": "r²SCAN+rVV10 without spin–orbit coupling or phonons, as the bare bands' conductivity masses, averaged over each edge's carriers at 300 K", "program": "The DFT code and BoltzTraP2 26.3.1", "known_error": "We have no test on magnets or on bands as narrow as its holes', whose masses depend strongly on the functional, and whose real carriers often hop as small polarons."}, "notes": ["A carrier's mass is the harmonic mean over directions.", "The distance to the next band is the least at one k-point, among the states within 0.1 eV of the edge.", "The moments are held in their order, which a real crystal may have lost at 300 K. Another order, even of nearly the same energy, can halve or double a heavy mass.", "The remaining notes are on the crystal's structure and ground state.", "r²SCAN makes azides too stable beside N₂. So an azide can seem stable though the real one would release energy by giving off N₂.", "Without a U, the gap in r²SCAN+rVV10 of a compound with moments on an open d shell can be several times too narrow.", "r²SCAN+rVV10 can choose the wrong magnetic order, or give one to a crystal that really has none."], "caution": "The crystal's structure or ground state is in some doubt; see the notes after the results.", "values": {"electron_mass_mₑ": 3.0, "electron_masses_by_direction_mₑ": {"at 3° from a": 1.4, "at 3° from the normal to the ab plane": 5.8, "along b": 6.9}, "electron_density_of_states_mass_mₑ": 4.4, "effective_density_of_conduction_states_at_300_K_per_cm3": 2.3e+20, "distance_to_the_next_conduction_band_of_its_spin_eV": 0.0, "hole_mass_mₑ": 6.9, "hole_masses_by_direction_mₑ": {"along a": 2.6, "normal to the ab plane": 34, "along b": 44}, "hole_density_of_states_mass_mₑ": 7.0, "effective_density_of_valence_states_at_300_K_per_cm3": 4.7e+20, "distance_to_the_next_valence_band_of_its_spin_eV": 0.0}, "structure": {"cell": {"a": 6.05, "b": 6.921, "c": 18.27, "beta": 101.86}, "sites": [["Mn", "4e", 0.1329, 0.2441, 0.3829], ["C", "4e", 0.3978, 0.2107, 0.666], ["N", "2a", 0, 0, 0], ["N", "2c", 0, 0, 0.5], ["N", "4e", 0.034, 0.5363, 0.2665], ["N", "4e", 0.0722, -0.0098, 0.4452], ["N", "4e", 0.1102, 0.0665, 0.2852], ["N", "4e", 0.1554, 0.0824, 0.9857], ["N", "4e", 0.1752, 0.5003, 0.3196], ["N", "4e", 0.2292, 0.6941, 0.6448], ["N", "4e", 0.3686, 0.7503, 0.6142], ["N", "4e", 0.4951, 0.7331, 0.9], ["N", "4e", 0.491, 0.1937, 0.4167], ["H", "4e", 0.2366, 0.1371, 0.6484], ["H", "4e", 0.3485, 0.6875, 0.3841], ["H", "4e", 0.3714, 0.1465, 0.1873], ["H", "4e", 0.4574, 0.6003, 0.9194], ["H", "4e", 0.3984, 0.195, 0.0572], ["H", "4e", 0.5112, 0.1275, 0.7084]], "relaxed_in": "r²SCAN+rVV10", "starting_structure": "a measured one from the Crystallography Open Database"}, "ground_state": {"method": "r²SCAN+rVV10", "program": "dft", "energy_above_hull_meV_per_atom": 297, "magnetic_order": "antiferromagnetic"}, "notes_on_the_results": {"notes": ["The magnetic cell is twice as large as the crystal's primitive cell. That folds the bands, so the next band can be the same one, brought from another wavevector.", "The remaining notes are on the crystal's structure and ground state.", "Its volume ends 7% smaller than in the measured structure from which it began."]}, "run_times": {"this_property": ["r²SCAN+rVV10 single point with band energies, 9 runs (144 atoms, 24 k-points, spin-polarised): from 69 s (bands at 14 k-points) to 9.0 min (bands at 160 k-points) on 16 vCPUs (AMD EPYC), summing to 56 min.", "BoltzTraP2, band interpolation and Boltzmann transport (144 atoms, 48 bands, 372 irreducible k-points): 10 s on 4 vCPUs (AMD EPYC).", "Together these used 15 vCPU-hours."]}}